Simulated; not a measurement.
{"formula": "Na2MnIr2S6", "space_group": "C2/m", "property": "effective masses", "method": {"name": "r²SCAN without spin–orbit coupling or phonons, as the bare bands' conductivity masses, averaged over each edge's carriers at 300 K", "program": "The DFT code and BoltzTraP2 26.3.1", "known_error": "We have no test on magnets, whose masses depend strongly on the functional."}, "notes": ["A carrier's mass is the harmonic mean over directions.", "The distance to the next band is the least at one k-point, among the states within 0.1 eV of the edge.", "Spin–orbit coupling on its heavy atoms can change the masses markedly.", "The moments are held in their order, which a real crystal may have lost at 300 K. Another order, even of nearly the same energy, can halve or double a heavy mass.", "The remaining notes are on the crystal's structure and ground state.", "With spin–orbit coupling a gap in r²SCAN is usually too narrow, so it needn't be nearer the real one than the gap without.", "r²SCAN can choose the wrong magnetic order, or give one to a crystal that really has none."], "caution": "Some of these results are doubtful; see the notes after them.", "values": {"electron_mass_mₑ": 2.6, "electron_masses_by_direction_mₑ": {"along b": 1.2, "at 15° from the normal to the bc plane": 4.8, "at 15° from c": 7.1}, "electron_density_of_states_mass_mₑ": 6.7, "effective_density_of_conduction_states_at_300_K_per_cm3": 4.3e+20, "distance_to_the_next_conduction_band_of_its_spin_eV": 0.12, "hole_mass_mₑ": 1.1, "hole_masses_by_direction_mₑ": {"at 11° from a": 0.6, "along b": 1.5, "at 11° from the normal to the ab plane": 2.8}, "hole_density_of_states_mass_mₑ": 1.4, "effective_density_of_valence_states_at_300_K_per_cm3": 4.2e+19, "distance_to_the_next_valence_band_of_its_spin_eV": 0.01}, "structure": {"cell": {"a": 6.137, "b": 10.663, "c": 6.793, "beta": 107.66}, "sites": [["Na", "4g", 0, 0.1658, 0], ["Mn", "2c", 0, 0, 0.5], ["Ir", "4h", 0, 0.3326, 0.5], ["S", "4i", 0.2687, 0, 0.3108], ["S", "8j", 0.2304, 0.1671, 0.6896]], "relaxed_in": "r²SCAN", "starting_structure": "a calculated one from the Alexandria database"}, "ground_state": {"method": "r²SCAN", "program": "dft", "energy_above_hull_meV_per_atom": 33, "magnetic_order": "antiferromagnetic"}, "notes_on_the_results": {"notes": ["The real crystal may be a metal, without these band edges.", "The magnetic cell is twice as large as the crystal's primitive cell. That folds the bands, so the next band can be the same one, brought from another wavevector.", "The remaining notes are on the crystal's structure and ground state.", "Without a U, the gap in r²SCAN of a compound with moments on an open d shell can be several times too narrow."]}, "run_times": {"this_property": ["r²SCAN single point with band energies, 6 runs (22 atoms, 96 k-points, spin-polarised): from 13 s (bands at 1 k-point) to 96 s (bands at 284 k-points) on 16 vCPUs, summing to 6.3 min.", "BoltzTraP2, band interpolation and Boltzmann transport (22 atoms, 14 bands, 555 irreducible k-points): 9 s on 4 vCPUs (AMD EPYC).", "Together these used 1.7 vCPU-hours."]}}